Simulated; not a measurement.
{"formula": "MgCdSe2", "space_group": "Pc", "property": "effective masses", "method": {"name": "r²SCAN+rVV10 without spin–orbit coupling or phonons, as the bare bands' conductivity masses, averaged over each edge's carriers at 300 K", "program": "The DFT code and BoltzTraP2 26.3.1", "known_error": "In our tests against HSE06 with spin–orbit coupling, r²SCAN's mean masses were 8% off for the electrons of 12 semiconductors and 13% off for the holes of nine, which were mostly too light."}, "notes": ["A carrier's mass is the harmonic mean over directions.", "The distance to the next band is the least at one k-point, among the states within 0.1 eV of the edge.", "The remaining notes are on the crystal's structure and ground state.", "The gap in r²SCAN+rVV10 is typically 20 to 30% too narrow, by our tests."], "caution": "The crystal's structure or ground state is in some doubt; see the notes after the results.", "structure": {"cell": {"a": 4.043, "b": 7.609, "c": 7.415, "beta": 114.36}, "sites": [["Mg", "2a", 0, 0.1234, 0], ["Cd", "2a", 0.3082, 0.4122, 0.5882], ["Se", "2a", 0.3244, 0.108, 0.7641], ["Se", "2a", 0.8997, 0.382, 0.2037]], "relaxed_in": "r²SCAN+rVV10", "starting_structure": "a calculated one from the Alexandria database"}, "values": {"electron_mass_mₑ": 0.17, "electron_masses_by_direction_mₑ": {"at 18° from the normal to the bc plane": 0.16, "along b": 0.17, "at 18° from c": 0.19}, "electron_density_of_states_mass_mₑ": 0.16, "effective_density_of_conduction_states_at_300_K_per_cm3": 1.7e+18, "conduction_bottom_at": "Γ", "distance_to_the_next_conduction_band_eV": 1.37, "hole_mass_mₑ": 1.1, "hole_masses_by_direction_mₑ": {"at 7° from a": 0.47, "along b": 2.6, "at 7° from the normal to the ab plane": 3.1}, "hole_density_of_states_mass_mₑ": 1.9, "effective_density_of_valence_states_at_300_K_per_cm3": 6.4e+19, "valence_top_at": "Γ", "distance_to_the_next_valence_band_eV": 0.01}, "ground_state": {"method": "r²SCAN+rVV10", "program": "dft", "energy_above_hull_meV_per_atom": 67, "magnetic_order": "none"}, "notes_on_the_results": {"notes": ["The remaining notes are on the crystal's structure and ground state.", "Another structure of this formula, one built by analogy in space group P-4m2, lies 53 meV per atom below the crystal."]}, "run_times": {"this_property": ["r²SCAN+rVV10 single point with band energies, 6 runs (8 atoms, 54 k-points): from 9 s (bands at 80 k-points) to 16 s (bands at 320 k-points) on 16 vCPUs (AMD EPYC), summing to 79 s.", "r²SCAN+rVV10 single point with band energies (8 atoms, 54 k-points, bands at 1 k-point): 11 s on 4 vCPUs (AMD EPYC).", "BoltzTraP2, band interpolation and Boltzmann transport (8 atoms, 4 bands, 615 irreducible k-points): 27 s on 4 vCPUs (AMD EPYC).", "Together these used 24 vCPU-minutes."]}}